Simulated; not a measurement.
{"formula": "GeAsTe", "space_group": "Pnna", "property": "relaxed structure and formation energy", "method": {"name": "r²SCAN+rVV10", "program": "dft", "known_error": "On layered crystals in our tests, it missed measured formation enthalpies by 0.08 eV per atom and volumes by 1.9% on average. Its competing phases and elements may have used one too. Put on one zero, their energies agreed within 0.13 meV per atom in nine of ten, but about one magnetic run in fifty ended in another state."}, "notes": ["A learned potential took the relaxation's first steps, and DFT finished it. No distortion of lower symmetry was looked for, except any that an order of spins or orbitals brings, so the crystal may be unstable against one.", "The values with spin–orbit coupling rest on a further run, with no atom moved. All the others leave it out.", "The hull is built from a list of measured and predicted phases of these elements, in the same method. Most of those were relaxed by a learned potential and then loosely by DFT, which in a few left the potential's cell as it was.", "A label such as Ge1 counts that element's sites, in the structure's order.", "The formation energy is relative to diamond Ge, grey As and trigonal Te.", "Our list of phases has no other structure of this formula, so none was compared.", "Without spin–orbit coupling, a narrow gap in r²SCAN+rVV10 of a compound of Sb, Te, Hg or Tl can be too wide as well as too narrow."], "values": {"formation_energy_eV_per_atom": -0.039, "energy_above_hull_meV_per_atom": 13, "cohesive_energy_eV_per_atom": 3.25, "band_gap_eV": 1.2, "gap_is_direct": false, "least_direct_gap_eV": 1.23, "density_g_per_cm3": 5.17, "volume_Å3_per_atom": 29.47, "magnetic_order": "none", "formation_energy_with_spin_orbit_eV_per_atom": -0.037, "band_gap_with_spin_orbit_eV": 1.14, "least_direct_gap_with_spin_orbit_eV": 1.15, "dimensions_of_bonding": 2, "is_polar": false, "nearest_neighbours_Å": {"Ge–As": 2.46, "Ge–Te": 2.57}, "neighbours": {"Ge1": "2 As at 2.48 Å and 2 Te at 2.57 Å [GeAs₂Te₂ tetrahedron, angles 100 to 116°]", "Ge2": "2 As at 2.46 Å and 2 Te at 2.59 Å [GeAs₂Te₂, with angles of 96, 106, 114 and 129°]", "As": "2 Ge at 2.46 and 2.48 Å and 1 As at 2.48 Å", "Te": "2 Ge at 2.57 and 2.59 Å (89° apart)"}, "shortest_distances_of_other_pairs_Å": {"Ge–Ge": 3.63}, "lowest_mixture_of_other_formulas": [{"formula": "GeAs2", "space_group": "Pbam", "share_of_atoms": 0.5, "formation_energy_eV_per_atom": -0.059, "structure_is_from": "the Materials Project"}, {"formula": "GeTe", "space_group": "R-3m", "share_of_atoms": 0.333, "formation_energy_eV_per_atom": -0.069, "structure_is_from": "Alexandria"}, {"formula": "Te", "share_of_atoms": 0.167}], "energy_above_that_mixture_meV_per_atom": 13}, "structure": {"cell": {"a": 5.294, "b": 10.399, "c": 12.845}, "sites": [["Ge", "4c", 0.25, 0, 0.2286], ["Ge", "4d", 0.7267, 0.25, 0.25], ["As", "8e", 0.0739, 0.5784, 0.853], ["Te", "8e", 0.0664, 0.668, 0.3974]], "relaxed_in": "r²SCAN+rVV10", "before_relaxation": {"source": "a guess, made by putting other elements into another crystal's structure, and relaxing or resizing it with learned potentials", "space_group": "Pnna", "cell": {"a": 5.279, "b": 10.568, "c": 13.203}, "sites": [["Ge", "4c", 0.25, 0, 0.2286], ["Ge", "4d", 0.7207, 0.25, 0.25], ["As", "8e", 0.0761, 0.5793, 0.8483], ["Te", "8e", 0.0688, 0.6663, 0.394]]}}, "notes_on_the_results": {"notes": ["Through its 2 As and 2 Te, each Ge shares corners with 4 Ge (Ge–Te/As–Ge 89 to 101°).", "The strongest bonds, judged by their lengths, form layers, and the shortest contact between those is Te–Te at 3.74 Å.", "The relaxed crystal is itself among the listed phases, one built by analogy with a form of GeAsSe.", "No moments survive from a start with parallel spins.", "The band gap is indirect, from a point near k = (0.43, 0.11, 0.5) to a point near k = (0, 0.17, 0). The least direct gap lies at Γ. Here k is in the reciprocal axes of the conventional cell."]}, "run_times": {"relaxation_and_ground_state": ["The learned potential PET-MAD, first guess at the structure, which DFT may not use (24 atoms): 10 s on 4 vCPUs (Intel Xeon).", "r²SCAN+rVV10 single point (24 atoms, 16 k-points, spin-polarised): 24 s on 16 vCPUs (AMD EPYC).", "r²SCAN+rVV10 single point (24 atoms, 8 k-points): 22 s on 4 vCPUs (AMD EPYC).", "r²SCAN+rVV10 relaxation, 3 runs (24 atoms): from 13 s (16 k-points, 2 steps) to 37 s (16 k-points, 8 steps) on 16 vCPUs (AMD EPYC), summing to 79 s.", "r²SCAN+rVV10 single point with band energies, 4 runs (24 atoms, 16 k-points): from 12 s (bands at 10 k-points) to 20 s (bands at 37 k-points) on 16 vCPUs (AMD EPYC), summing to 65 s.", "r²SCAN+rVV10+SOC single point with band energies (24 atoms, 8 k-points, bands at 14 k-points): 39 s on 16 vCPUs (AMD EPYC).", "Together these used 57 vCPU-minutes."]}}